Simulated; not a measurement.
{"formula": "AgZnVO4", "space_group": "I-4", "property": "point defect", "of": {"defect": "Li on Zn's site"}, "method": {"name": "HSE06 supercell at one k-point, with the atoms held where r²SCAN left them after a search in PBEsol, and corrected for its size", "program": "VASP 6.6.1, with our DFT code for the band gap and the permittivities, and pydefect 0.10.1 for the correction", "known_error": "Only two deep acceptors' levels were checked, which were 0.06 and 0.13 eV deeper than measured; it binds localised holes less deeply than our study in r²SCAN, by up to 2 eV in the widest gaps."}, "notes": ["Charges from +1 to −1 were calculated, in a supercell of 56 atoms whose images lie 10.2 Å apart. There, at one mean-value k-point, away from Γ, VASP relaxed ten defect structures with PBEsol, and then, with r²SCAN, the best at each charge that the defect held. A relaxation stops, often at its first step in the second functional, once it is predicted to gain under 4 meV more in the first or 8 meV in the second, and that gain is counted. One that runs out of steps may have up to 50 meV left. The size correction (after Kumagai and Oba) uses a static permittivity of 7.2 to 9.7 by axis.", "Only the nearest neighbours are listed, so longer bonds may be left out.", "In such a compound of V, HSE06's gap may be too wide as well as too narrow, and the levels' depths err with it.", "The remaining notes are on the crystal's structure and ground state.", "r²SCAN puts Cu's and Ag's filled d levels too high, so such a compound's gap is typically 0.8 to 1.5 eV too narrow, and can close."], "caution": "Some of these results are doubtful; see the notes after them.", "values": {"host_band_gap_eV": 3.77, "stable_charges": [0, -1], "further_charges_may_be_stable": true, "transition_levels": [{"charges": "0/-1", "above_valence_band_eV": 0.65, "below_conduction_band_eV": 3.12}]}, "structure": {"cell": {"a": 5.113, "c": 8.162}, "sites": [["Ag", "2a", 0, 0, 0], ["Zn", "2b", 0, 0, 0.5], ["V", "2c", 0, 0.5, 0.25], ["O", "8g", 0.1582, 0.2746, 0.3704]], "relaxed_in": "r²SCAN", "starting_structure": "a calculated one from the Alexandria database"}, "ground_state": {"method": "r²SCAN", "program": "our DFT code", "energy_above_hull_meV_per_atom": 19, "magnetic_order": "none"}, "notes_on_the_results": {"notes": ["VASP then ran HSE06 on two of the defect's structures and on the perfect cell, with the atoms held. Those are the states that were stable in r²SCAN or might become so, and the hybrid hasn't tested any other charge. The valence-band top is the perfect cell's highest level, moved by r²SCAN's step from its k-point to the true top, and the gap of 3.8 eV is HSE06's by our DFT code.", "As the Fermi level rises through the gap, the defect's charge goes from 0 to −1. (0/−1) lies 0.65 eV above the valence-band top and 3.12 eV below the conduction-band bottom. No positive state was found to be stable in the gap (but no starting structure put a second hole into the first one's distortion).", "Counting from the valence-band top, the study from r²SCAN's energies, in the same gap, has (0/−1) at 1.03 eV. That study's energy at a charge of 0 isn't plain r²SCAN's, whose self-interaction tends to spread a carrier. The trapped hole's energy is taken from its orbital, as calculated in the same structure without that carrier.", "At a charge of −1, it has 4 O at 1.96 Å, where Zn had 4 O at 1.94 Å. At a charge of 0, with one unpaired electron and 38% of the atoms' spin on one Ag, it has 4 O at 1.93 to 2.00 Å, where Zn had 4 O at 1.94 Å.", "At a charge of 0 a carrier has a wide orbital, which in so small a cell gains up to 0.15 eV too much by exchange with itself, so it may be bound that much less. With self-interaction taken out, the study in r²SCAN traps a hole 1.03 eV from the valence-band top, at a charge of 0. Methods can differ by half an eV or more on such a carrier, even on one structure."]}, "run_times": {"this_property": ["Our DFT code, r²SCAN single point (7 atoms, 5×5×5 k-mesh): 8 s on 4 vCPUs (Intel Xeon).", "Our DFT code, HSE06 single point with band energies (7 atoms, 5×5×5 k-mesh, bands at 3 k-points): 27 s on 16 vCPUs (AMD EPYC).", "Our DFT code, r²SCAN single point with band energies (7 atoms, 6×6×6 k-mesh, bands at 4 k-points): 11 s on 4 vCPUs (Intel Xeon).", "Our DFT code, r²SCAN DFPT Γ-point phonons, permittivity and Born charges with their ground state (7 atoms, 128 k-points, further k-points of its own for the field's response): 17 s on 16 vCPUs (AMD EPYC).", "pydefect, finite-size charge corrections, 13 runs: 2 to 4 s each on 4 vCPUs, summing to 33 s.", "Its runs, timed or not, include those on the perfect crystal, and the semilocal search for the defect's structures."]}}